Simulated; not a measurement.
{"formula": "Sr2RuO4", "space_group": "I4/mmm", "property": "relaxed structure and ground state", "method": {"name": "BEEF-vdW", "program": "VASP 6.6.1", "in_general": "The crystal is relaxed with density functional theory in VASP, a plane-wave PAW code, using BEEF-vdW, a nonlocal van der Waals functional that was trained on molecules, solids and surfaces, with spin. DFT starts from a learned potential's guess (PET-MAD or PET-OMat) where that lies near the starting structure, and from the starting structure too where the guess goes far. A few collinear magnetic orders are tried wherever a moment survives, and the relaxation keeps the starting symmetry unless such an order lowers it. All this is at 0 K, for perfectly ordered crystals, without zero-point energy, spin–orbit coupling or a Hubbard U. VASP gives the energies, forces and stresses, and our own optimiser moves the atoms and the cell, with the stress corrected for the finite cutoff.", "caveats": ["The ground state's runs didn't search the filling of the open d or f shell, so a state of lower energy, perhaps with a gap, may have been missed."]}, "values": {"volume_Å3_per_atom": 14.15, "density_g_per_cm3": 5.7, "formation_energy_eV_per_atom": -2.143, "band_gap_eV": 0.0, "magnetic_order": "antiferromagnetic", "net_spin_moment_μB_per_formula_unit": 0.0, "largest_atomic_spin_moment_μB": 0.75}, "structure": {"cell": {"a": 3.909, "c": 12.963}, "sites": [["Sr", "4e", 0, 0, 0.3525], ["Ru", "2a", 0, 0, 0], ["O", "4c", 0, 0.5, 0], ["O", "4e", 0, 0, 0.1626]], "relaxed_in": "BEEF-vdW", "starting_structure": "a measured one from the Crystallography Open Database", "before_relaxation": {"space_group": "I4/mmm", "cell": {"a": 3.871, "c": 12.702}, "sites": [["Sr", "4e", 0, 0, 0.3538], ["Ru", "2a", 0, 0, 0], ["O", "4c", 0, 0.5, 0], ["O", "4e", 0, 0, 0.163]]}}, "measured": ["Measured at an unlisted temperature: a = 3.871 Å and c = 12.702 Å (Miwa et al., Journal of the European Ceramic Society, 2007; COD 1542588). The relaxed volume is 4.1% larger. In the measured cell, the relaxed fractional coordinates put every atom within 0.02 Å of its measured place."], "notes_on_the_results": {"notes": ["Relaxed Sr₂RuO₄: space group I4/mmm, 7 atoms in the primitive cell, 14.15 Å³ per atom, 5.70 g/cm³", "Neighbours: Sr has 9 O (1 at 2.46, 4 at 2.73 and 4 at 2.77 Å). Ru has 6 O (4 at 1.95 and 2 at 2.11 Å) [RuO₆ octahedron]. O1 has 2 Ru at 1.95 Å (180° apart) and 4 Sr at 2.73 Å. O2 has 1 Ru at 2.11 Å and 5 Sr (1 at 2.46 and 4 at 2.77 Å). The shortest Sr–Ru distance is 3.36 Å, Sr–Sr 3.82 Å and Ru–Ru 3.91 Å.", "Formation energy: −2.143 eV per atom, from fcc Sr (space group Fm-3m), hcp Ru (space group P6_3/mmc) and O₂ molecules.", "Magnetism: antiferromagnetic, with no net moment. Spins are opposed in half of the Ru–Ru pairs at 3.91 Å and in half at 5.53 Å. The pairs that O bridges at over 140° are Ru–O–Ru at 3.91 Å (180°), half opposed. The moments within atomic spheres, whose radii are about 0.4 of each atom's shortest bond and so grow with it, are Ru ±0.75; O1 ±0.18 and 0.00 μB.", "This is the lowest state found from 11 collinear starts. On the structure relaxed from parallel spins, rougher runs with fewer k-points give the states these energies in meV per Ru, by the share of Ru–Ru pairs that are opposed: none at 3.94 Å, none at 5.57 Å and half at 7.00 Å (1.1 μB on Ru), −10.9; none at 3.94 Å, none at 5.57 Å and all at 7.00 Å (1.0 μB on Ru), −1.9; parallel (1.1 μB on Ru), 0; this order (half at 3.94 Å, half at 5.57 Å and 3/4 at 7.00 Å), +5.6; all at 3.94 Å, none at 5.57 Å and half at 7.00 Å (0.5 μB on Ru), +60. With each relaxed and with the full k-points, this state lies 9.6 meV per Ru below parallel spins. The order that is lowest in the list ends 10.0 meV per Ru above this one. The list leaves out further states, from +12.1 up.", "Band gap (BEEF-vdW): none, so it is a metal. The density of states at the Fermi level, averaged over about 0.1 eV, is 0.51 per eV per atom."]}, "run_times": {"this_calculation": ["VASP, BEEF-vdW single point, 19 runs: from 23 s (7 atoms, 147 k-points, light settings) to 11 min (14 atoms, 288 k-points, spin-polarised) on 16 vCPUs, summing to 39 min.", "VASP, BEEF-vdW single point, 6 runs (28 atoms, spin-polarised): from 3.1 min (50 k-points, light settings) to 27 min (144 k-points) on 32 vCPUs, summing to 93 min.", "The learned potential PET-OMat, finite-difference Hessian to precondition DFT's relaxation, 6 runs: from 7 s (7 atoms) to 12 s (28 atoms) on 4 vCPUs (AMD EPYC), summing to 59 s.", "VASP, BEEF-vdW relaxation, 5 runs: from 1.9 min (7 atoms, 243 k-points, 4 steps) to 20 min (14 atoms, 288 k-points, spin-polarised, 3 steps) on 16 vCPUs, summing to 42 min.", "VASP, BEEF-vdW relaxation (28 atoms, 72 k-points, spin-polarised, 5 steps): 47 min on 32 vCPUs (AMD EPYC).", "VASP, BEEF-vdW single point with band energies (28 atoms, 144 k-points, bands at 73 k-points, spin-polarised): 16 min on 32 vCPUs (Intel Xeon).", "Together these used 104 vCPU-hours."]}}